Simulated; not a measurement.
{"formula": "Sr2LaGaO5", "space_group": "Fmmm", "property": "point defect", "of": {"defect": "Ga vacancy"}, "method": {"name": "r²SCAN supercell at one k-point, searched from several starting structures in PBEsol, corrected for its size, and set against HSE06's band edges", "program": "VASP 6.6.1, with our DFT code for the band edges and the permittivity, and pydefect 0.10.1 for the correction"}, "notes": ["Charges from +1 to −3 were calculated, in a supercell of 72 atoms whose images lie 9.7 Å apart. There, at one mean-value k-point, away from Γ, VASP relaxed 34 defect structures with PBEsol, and then, with r²SCAN, the best at each charge that the defect held. A relaxation stops, often at its first step in the second functional, once it is predicted to gain under 4 meV more in the first or 8 meV in the second, and that gain is counted. One that runs out of steps may have up to 50 meV left. The size correction (after Kumagai and Oba) uses a static permittivity of 36 to 53 by axis.", "At a charge of −1 or above, the vacancy's holes can bond the anions around it in many ways. So further starting structures brought those anions together, or moved one towards the empty site. The most promising new structures, if any, were also relaxed in r²SCAN, and count where it finds them clearly lower. A still lower one isn't ruled out. Much of the conduction-band bottom lies on La, whose 4f levels r²SCAN misplaces, so the defect's levels are less sure than usual.", "The remaining notes are on the crystal's structure and ground state.", "The gap in r²SCAN is typically 20 to 30% too narrow, by our tests."], "caution": "Some of these results are doubtful; see the notes after them.", "structure": {"cell": {"a": 9.583, "b": 9.702, "c": 11.353}, "sites": [["Sr", "8f", 0.25, 0.25, 0.25], ["Sr", "8g", 0.1734, 0, 0], ["La", "8h", 0, 0.3208, 0], ["Ga", "8i", 0, 0, 0.2486], ["O", "8e", 0.25, 0.25, 0], ["O", "16m", 0, 0.1474, 0.1463], ["O", "16n", 0.1429, 0, 0.356]], "relaxed_in": "r²SCAN", "starting_structure": "a calculated one from the Materials Project"}, "values": {"host_band_gap_eV": 4.99, "stable_charges": [1, 0, -1, -3], "further_charges_may_be_stable": true, "transition_levels": [{"charges": "+1/0", "above_valence_band_eV": 0.66, "below_conduction_band_eV": 4.33}, {"charges": "0/-1", "above_valence_band_eV": 0.85, "below_conduction_band_eV": 4.14}, {"charges": "-1/-3", "above_valence_band_eV": 1.61, "below_conduction_band_eV": 3.38}], "formation_energy_with_fermi_level_at_valence_band_top_eV": {"+1": 2.69, "0": 3.36, "-1": 4.2, "-2": 5.88, "-3": 7.43}, "formation_energy_with_fermi_level_in_mid_gap_eV": -0.05, "growth_for_these_energies": {"favours_the_defect": "most", "chemical_potentials_from_elements_at_0_K_eV": {"Ga": -4.13}, "in_equilibrium_with": ["O₂ gas at 1000 K and 1 bar", "solid SrO from the Materials Project", "solid SrLaGaO₄ from the Materials Project", "solid La₃GaO₆ from the Materials Project"]}, "opposite_growth": {"chemical_potentials_from_elements_at_0_K_eV": {"Ga": -0.06}, "in_equilibrium_with": ["solid SrO from the Materials Project", "solid SrGa₄ from the Materials Project", "solid Sr₄Ga₂O₇ (structure by analogy)"], "adds_to_formation_energy_eV": 4.07}, "unpaired_electrons": {"+1": 0, "0": 1, "-1": 0, "-3": 0}}, "ground_state": {"method": "r²SCAN", "program": "our DFT code", "energy_above_hull_meV_per_atom": 4, "magnetic_order": "none"}, "notes_on_the_results": {"notes": ["Aligned by the mean electrostatic potential, HSE06's valence-band top lies 0.73 eV below r²SCAN's, and its conduction-band bottom 0.28 eV above r²SCAN's, whose gap is 3.98 eV with the supercell's settings. Unless it is said below, a deep level stays put while those edges move, so its depth changes by that edge's shift.", "The level (−1/−3) takes more than one electron at once, but there the charge −2 lies 0.06 eV higher, so near that a negative U isn't shown.", "At a charge of −3, its 4 nearest O (at first 1.84 Å away) move about 0.15 Å outwards. At a charge of −1, its 4 nearest O (at first 1.84 Å away) move by up to 0.2 Å outwards and 0.3 Å inwards, and two O have formed a bond of 1.49 Å. At a charge of 0, with one unpaired electron and 89% of the atoms' spin on two O, its 4 nearest O (at first 1.84 Å away) move by up to 0.3 Å outwards and 0.4 Å inwards, and two O have formed a bond of 1.49 Å. At a charge of +1, one O atom nearby moves 2.4 Å, into the empty site, and then has 2 O at 1.48 Å.", "These energies put the crystal 4 meV per atom above its competing phases of other formulas, which is within the functional's error, so it is taken as level with them, which narrows the chemical potentials' range or fixes them.", "At a charge of −1 the defect can capture an electron from the conduction-band bottom, which frees 3.31 eV. Its luminescence isn't settled, since with the atoms held the charge of −2 didn't stay on the defect, so these numbers are only for information. The atoms then move, by 6.4 amu^½ Å in mass-weighted distance, and give 3.60 eV to phonons, which is more than that, so it gives off no light. Of that relaxation, 0.30 eV is the correction for the cell's size, mostly for the ions' polarisation beyond it. The motion and its forces are only those within the cell. By the forces that set off that motion, the phonons' mean energy is 38 meV, and so the Huang–Rhys factor is 95. The two states' parabolas cross 0.01 eV up, which is the classical barrier to capture without light. Any error in HSE06's gap passes into these energies. This capture is at the level (−1/−2), 1.67 eV above the valence-band top and 3.31 eV below the conduction-band bottom. That isn't among the levels above, since the state at a charge of −2 misses being stable by 0.06 eV where it comes nearest. In that state, with one unpaired electron and 90% of the atoms' spin on two O, its 4 nearest O (at first 1.84 Å away) move by up to 0.2 Å outwards.", "O₂ is taken as no richer than at 1000 K and 1 bar, and all else is at 0 K. With the Fermi level less than 2.51 eV below the conduction-band bottom its energy is below zero, so it would form until it had pushed the Fermi level back.", "The level (+1/0) lies inside r²SCAN's own valence band, and would leave the gap if it moved with that edge to HSE06's. By this method, the last hole at a charge of +1 is bound hardly more deeply, if at all, than one that traps itself in the perfect crystal, which gains 0.60 eV with its self-interaction avoided. So it may belong or pass to the host, and that charge may not be stable. The charge 0 is stable by only 0.09 eV, which is within this method's error, so it may not be stable at all. Only the nearest neighbours are listed, so longer bonds may be left out. HSE06 often makes so wide a gap too narrow, by a few tenths of an eV or, in the widest, by over 2 eV, so levels may lie further from one edge or both than is given, and one just inside the true gap may be missed. The edges' error also passes into the formation energies of charged states, and of those with a shallow or localised carrier."], "on_the_method": {"known_error": "This sort of defect wasn't checked systematically, but donors' levels deeper than 0.1 eV were 0.4 eV from measured ones on average, and anion vacancies' 0.6 eV; formation energies were 0.5 eV off for Schottky and Frenkel pairs, nearly all in halides, and a like calculation of neutral oxygen vacancies was 0.8 eV off."}}, "run_times": {"this_property": ["Our DFT code, r²SCAN single point (18 atoms, 32 k-points): 14 s on 4 vCPUs (Intel Xeon).", "Our DFT code, HSE06 single point with band energies (18 atoms, 3×3×3 k-mesh, bands at 2 k-points): 72 s on 16 vCPUs (Intel Xeon).", "Our DFT code, r²SCAN single point with band energies (18 atoms, 75 k-points, bands at 4 k-points): 26 s on 4 vCPUs (Intel Xeon).", "Our DFT code, r²SCAN DFPT Γ-point phonons, permittivity and Born charges with their ground state (18 atoms, 32 k-points, further k-points of its own for the field's response): 35 s on 16 vCPUs (AMD EPYC).", "pydefect, finite-size charge corrections, 37 runs: 2 to 3 s each on 4 vCPUs, summing to 83 s.", "Its runs, timed or not, include those on the perfect crystal, and any on an element, but not those behind its hull of competing phases."]}}